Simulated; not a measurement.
{"formula": "CuAu5", "space_group": "P4/mmm", "property": "relaxed structure and formation energy", "method": {"name": "r²SCAN", "program": "dft", "known_error": "On alloys and other crystals with few anions or none in our tests, it missed measured formation enthalpies by 0.05 eV per atom and volumes by 1.5% on average. Its competing phases and elements may have used one too. Put on one zero, their energies agreed within 0.13 meV per atom in nine of ten, but about one magnetic run in fifty ended in another state."}, "notes": ["A learned potential took the relaxation's first steps, and DFT finished it. No distortion of lower symmetry was looked for, except any that an order of spins or orbitals brings, so the crystal may be unstable against one.", "The values with spin–orbit coupling rest on a further run, with no atom moved. All the others leave it out.", "The hull is built from a list of measured and predicted phases of these elements, in the same method. Most of those were relaxed by a learned potential and then loosely by DFT, which in a few left the potential's cell as it was.", "In our tests the cohesive energies of 22 transition metals missed by 0.4 eV per atom on average, and a compound carries its elements' errors in proportion.", "The states at the Fermi level are averaged over about 0.1 eV.", "A label such as Au1 counts that element's sites, in the structure's order.", "The formation energy is relative to fcc Cu and fcc Au.", "Our list of phases has no other structure of this formula, so none was compared."], "structure": {"cell": {"a": 2.918, "c": 11.657}, "sites": [["Cu", "1a", 0, 0, 0], ["Au", "1d", 0.5, 0.5, 0.5], ["Au", "2g", 0, 0, 0.3235], ["Au", "2h", 0.5, 0.5, 0.1451]], "relaxed_in": "r²SCAN", "before_relaxation": {"source": "a calculated one from the Alexandria database", "space_group": "P4/mmm", "cell": {"a": 2.907, "c": 12.193}, "sites": [["Cu", "1a", 0, 0, 0], ["Au", "1d", 0.5, 0.5, 0.5], ["Au", "2g", 0, 0, 0.3241], ["Au", "2h", 0.5, 0.5, 0.1462]]}}, "values": {"formation_energy_eV_per_atom": -0.022, "energy_above_hull_meV_per_atom": 1, "cohesive_energy_eV_per_atom": 3.52, "band_gap_eV": 0.0, "states_at_fermi_level_per_eV_per_atom": 0.28, "unenhanced_sommerfeld_coefficient_mJ_per_K2_per_mol_of_atoms": 0.66, "density_g_per_cm3": 17.54, "volume_Å3_per_atom": 16.54, "magnetic_order": "none", "formation_energy_with_spin_orbit_eV_per_atom": -0.024, "band_gap_with_spin_orbit_eV": 0.0, "states_at_fermi_level_with_spin_orbit_per_eV_per_atom": 0.29, "dimensions_of_bonding": 3, "is_polar": false, "nearest_neighbours_Å": {"Cu–Au": 2.67, "Au–Au": 2.91}, "neighbours": {"Cu": "8 Au at 2.67 Å and 4 Cu at 2.92 Å [cuboctahedron]", "Au1": "12 Au (8 at 2.91 and 4 at 2.92 Å) [cuboctahedron]", "Au2": "12 Au (4 at 2.91, 4 at 2.92 and 4 at 2.93 Å) [cuboctahedron]", "Au3": "4 Cu at 2.67 Å and 8 Au (4 at 2.92 and 4 at 2.93 Å) [cuboctahedron]"}, "lowest_mixture_of_other_formulas": [{"formula": "CuAu2", "space_group": "I4/mmm", "share_of_atoms": 0.5, "formation_energy_eV_per_atom": -0.046, "structure_is_from": "Alexandria"}, {"formula": "Au", "share_of_atoms": 0.5}], "energy_above_that_mixture_meV_per_atom": 1}, "notes_on_the_results": {"notes": ["The relaxed crystal is itself among the listed phases, one from Alexandria.", "No lower state came from starting with parallel spins."]}, "run_times": {"relaxation_and_ground_state": ["The learned potential PET-MAD, first guess at the structure, which DFT may not use (6 atoms): 12 s on 4 vCPUs (AMD EPYC).", "r²SCAN single point, 5 runs (6 atoms): from 5 s (324 k-points, light settings) to 9 s (864 k-points) on 4 vCPUs (AMD EPYC), summing to 37 s.", "r²SCAN relaxation (6 atoms, 392 k-points, 7 steps): 19 s on 4 vCPUs (AMD EPYC).", "r²SCAN relaxation (6 atoms, 864 k-points, 5 steps): 11 s on 16 vCPUs (AMD EPYC).", "r²SCAN single point with band energies (6 atoms, 484 k-points, bands at 207 k-points): 12 s on 4 vCPUs (AMD EPYC).", "r²SCAN single point with density of states (6 atoms, 200 k-points, 1,600-point k-mesh for the density of states): 8 s on 4 vCPUs (AMD EPYC).", "r²SCAN+SOC single point with density of states (6 atoms, 200 k-points, 1,600-point k-mesh for the density of states): 12 s on 16 vCPUs (AMD EPYC).", "Together these used 12 vCPU-minutes."]}}